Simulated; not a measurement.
{"film": "W", "face": "W(110)", "precursor": "W((CH3)3CN)2(N(CH3)2)2", "co_reactants": ["HCOOH"], "about": "A calculated cycle of thermal atomic layer deposition (ALD), in growth on one face of the film itself, so it says nothing of nucleation on another material. Its values are calculated, and use a measurement only where they say so. The precursor and the process may never have been tried, and volatility wasn't calculated. * marks an adsorbed species, (g) a gas and (s) a solid. Formulas show which atoms are joined, and no multiple bonds.", "caveat": "In rev-vdW-DF2's tests of this slab with Cl, CO and an adatom, a finer k-mesh than the energies' moved an energy of adsorption by up to 0.04 eV (2.1%), a wider cell (where the site was the same) by 0.010 eV (0.5%), and more held layers by 0.02 eV (0.8%), where the percentages are of those energies' mean size.", "series": ["Thermal ALD on W(110) with HCOOH, in which the metal's precursor changes", "Thermal ALD on W(110) from W((CH3)3CN)2(N(CH3)2)2, in which the co-reactant changes", "Thermal ALD from W((CH3)3CN)2(N(CH3)2)2 and HCOOH, in which the film or its face changes"], "conditions": "W((CH3)3CN)2(N(CH3)2)2 at 10 Pa for 2 s, then HCOOH at 100 Pa for 10 s, each followed by 5 s in vacuum.", "method": {"slab": "The slab was cut from the crystal at rev-vdW-DF2's lattice (a = 3.172 Å), and is 6.7 Å thick, with its lowest 50% of atoms held.", "dft": "Plane-wave PAW DFT in our DFT code. Each adsorbed fragment and each step was calculated alone on a slab about 11 to 14 Å wide. Learned potentials proposed poses and paths, and rev-vdW-DF2 gave the structures and the adsorbates' harmonic vibrations. r²SCAN+rVV10, optB88-vdW and RPBE are single points on those. optB88-vdW is close kin to rev-vdW-DF2, so their agreement shows little. RPBE has no dispersion, and can leave a molecule unbound on those structures, which acts as a false barrier to its landing, so its kinetics means little for bulky precursors.", "network": "The steps were listed by rule: the loss of each ligand, the scissions of small fragments, chosen transfers of H and of ligands, and the ways to volatile products. A step outside that list may be faster. A metal complex or silane that any of our cycles doses is taken only in the pose in which it lands, even where a step makes it on the face. Some have a form that is lower by 0.2 to about 2 eV, so such a step can be far too slow. A larger ligand breaks down only by the one or two routes that a rough search with the learned potential PET-MAD found easiest, and takes H in one order. That choice matters: for one Ru precursor, adding other cycles' carbon fragments cut the growth 7 to 600 times, and the precursor's own deposition thousands of times.", "rates": "Harmonic transition-state theory, on the adsorbates' own modes less a saddle's lowest, with those under 50 cm⁻¹ raised to that, and ideal gases with their full entropy. There's no tunnelling, and equivalent paths count once. Diffusion and a molecule's landing in its adsorbed state are assumed to have no barrier. An atom joins or leaves a solid, with no barrier, as a bare adatom. On a flat face a lone one usually lies well above the solid, so the last ligand may leave more easily at a real step or island. A metal atom can also do so with one of the face's O, as at a kink, and in a further run with one halogen. Either can give etching, which may or may not be real. Where DFT's layers of a compound film's own elements, or of Al or Zn, gather into islands, atoms also pass straight between those and the solids, which can speed etching as well as growth, though a step's values are a lone adatom's. Other atoms first have to leave theirs.", "simulation": "Our own mean-field rate equations, with 15 sites a nm² and nothing fitted to measurements, ran from the clean face for up to 100 cycles. Residues can go on building up for thousands, so even a growth that isn't marked as still changing may later fall, or stop. By-products never return, one with a metal, Si or B but no C or H leaves no faster than its vapour pressure in that functional allows (where it isn't also a reactant, and the calculated solids and 100 Pa of O2 can make it up; RPBE's is often many powers of ten above the others', and can give false etching), and the face keeps its structure. In a cycle, residues stay on top and block the face, and a solid that their chemical potentials favour is only noted. The precursor was also run by itself, on the steps that all its cycles on this face share, and once more with its metal's carbides, nitrides, oxides and phosphides free to grow and one atomic layer of the film within reach. Any carbon of its own can also become graphite, with no barrier, in a third such run, and in no other. In those three its own O, and its N except on a nitride, are crowded as its other fragments are. No other solid has a surface of its own, so the model can miss the growth of an oxide that ends a real window. The cycles ended sooner only where they repeated exactly, or were very slow to integrate. Any others are marked as still changing if their deposit varied by over 5% plus 0.005 atoms a nm² in the last 30, unless they swing. A swing's mean can depend on the time steps. Bare foreign adatoms that are under 1e-20 a site name no solid, unless the face also holds islands of them, or bare carbon chains.", "crowding": "A fragment's binding weakens as in DFT's layers of it, or of one with the same two or more atoms other than H, and steeply beyond the densest, which a small cell can make too sharp for a large ligand. Any other, and NH3, is raised by the layer's spreading pressure times its van der Waals footprint, and if it's volatile by at most its binding. Any attraction in DFT's layers is left out, unless single atoms gather into islands. A gas with a calculated vapour pressure counts as volatile above 1e-4 Pa, a sharp switch that can itself start or stop the growth. Only this cycle's own layers lend their curves, so another cycle on this face may crowd the same fragment differently. A molecule that may lie on top of the layer takes almost no room, so one that evaporates slowly can pile up past a layer. A metal complex's saddle is raised as its reactants are, and any other by the mean of its two sides. There are no hydrogen bonds between unlike species, so NH3 and H2O are hindered too much. In 5678 of our rev-vdW-DF2 calculations of a fragment or a saddle in a layer of another, made after this rule was chosen, the mean rise was 0.52 eV, and 0.80 eV by this rule, whose mean error was 0.50 eV (77% of the rises' mean size). 40% of those layers were of O, CO, Cl or F, and 75% on pure metals. A full layer can jam, since a step's products need their whole size in it, which can give a false lack of growth. Growth can be very sensitive to those sizes: making one residue 7% smaller cut one cycle's a hundredfold, and giving fragments that differ only in H their own sizes, in place of one, moved some onsets by over 200 K, in several functionals alike. The model also assumes that H crowds only H, that bare metal atoms crowd only each other, that a co-reactant's own O, N, halogen, Si, B, Al or Zn species crowd only each other (but for O beside a halide or oxide precursor), and that all the rest crowd each other. In DFT's layers those groups do crowd each other. The assumption stands in for a real layer's defects and for reactions on top of it, so the groups' amounts can add up to more than a real face holds. One further run has a single group. Where a layer was calculated in two cells, and its lone fragment binds more strongly in the wider one than in the narrower, that gain is left out, as is any smaller repulsion."}, "checks_against_measurements": ["This model missed our pass mark against published processes (70% of each outcome right, and temperatures within 50 K, better than guessing their median and 75% in order). So did an earlier version, whose cases guided its changes. It ran at its own doses, on flat faces, and is fitted to no case, but wasn't built blind to any. Growth counted, self-limited or not, at any temperature that the paper tried, unless one foreign solid stayed favoured. The figures are rev-vdW-DF2's. Its new cases are too few for a pass. Of 6 processes that grew the metal, it grew it in 3, but all of those are just old cases with one more dose. In 6 that grew an oxide or a nitride, it grew no metal, but nothing else either. For 7 precursors, its temperatures of decomposition were a mean 219 K from the published ones (42% of the absolute temperature; +162 K with its sign), or 120 K (23%; +40 K) if their carbon can become graphite, against 85 K for guessing their median. Many of the published ones are only upper bounds, and one is disputed. On the old cases, which are no test of the changes, it grew the metal in 19 of the 24 that did (RPBE in 4, and rev-vdW-DF2 in 2 if every adsorbate crowds every other), and wrongly in 3 of the 11 that didn't. It was off by 78 K (16%; +58 K) in 18 lowest reported temperatures of growth, against 47 K for guessing, and by 267 K (50%; +255 K) in 8 of decomposition, or 126 K (24%; +37 K) with graphite, against 86 K. Temperatures outside 50 to 650 °C count as those ends, and without graphite 9 of the 15 precursors didn't decompose below 650 °C. Most of the processes that grew the metal burn the ligands of Ru, Rh or Ir, and none confirms the model's growth from a chloride, or of a silicide or an aluminide.", "The model also missed our pass mark on published processes for Co, Cu, Ni, Pt, W and four nitrides, with no silicide or aluminide among them. They were listed beforehand, but the model was then changed after runs on closely related cycles, and a few weren't calculated. In rev-vdW-DF2 it grew the metal in 13 of 15 that did (7 if every adsorbate crowds every other, and 4 in RPBE), though two of those were only a Cu precursor's own decomposition. The count stayed at 13 until more of nitrogen's steps were added, which made it 14, but that came after these results had been seen, so the gain is no test. It grew the metal in just 2 of 12 more that had been set aside as poorer tests. It grew a conducting nitride in 2 of 10 that did, and only from 450 °C. Of 28 that gave an oxide, another nitride or nothing, it wrongly grew the conductor in 11 (4 with that crowding), and nothing in 14. With O₂ or O₃ as the only co-reactant, all 12 processes of Co, Cu, Ni and W really gave oxides, but it gave the metal in 7. It was off by a mean 122 K (23% of the absolute temperature; +89 K with its sign) in 11 lowest reported temperatures of growth, most of all on the nitrides, against 79 K for guessing their median. In 11 temperatures of decomposition, many only bounds and none on Cu or Ni, it was off by 264 K (51%; +264 K), or 135 K (26%; +84 K) with graphite, against 66 K. Those figures count as 650 °C the 2 that didn't grow below that, and the 7 that didn't decompose (1 with graphite).", "Against the tabulated enthalpies of 26 whole reactions of 12 precursors (halides, carbonyls and RuO₄), for each molecule of precursor, the mean absolute error was 1.57 eV (47% of the mean size) in rev-vdW-DF2, 1.59 (47%) in r²SCAN+rVV10, 1.94 (57%) in optB88-vdW and 1.76 (52%) in RPBE. Every one was too far uphill in every method, so the methods' spread doesn't show this error. VASP repeated three of them in all but RPBE, and was a further 0.05 to 0.36 eV uphill (2% to 13% of the error). In rev-vdW-DF2, 93 differences between them of over 0.3 eV (5.1 on average) were 15% off, and 95% had the right sign. So rev-vdW-DF2 missed our pass mark (0.5 eV and 15%). For 3 that burn two precursors' ligands, the mean absolute error was 5.53 eV (8.9% of the mean size) in rev-vdW-DF2, 4.46 (7.1%) in r²SCAN+rVV10, 5.67 (9.1%) in optB88-vdW and 4.88 (7.8%) in RPBE. So rev-vdW-DF2 missed our pass mark (the same).", "Against 15 barriers of small molecules on Ru, Rh, Ir and NiAl, derived from measurements (three are those of functionals that match molecular beams, one of them RPBE), the mean absolute error was 0.41 eV (46% of the mean size) in rev-vdW-DF2, 0.50 (55%) in r²SCAN+rVV10, 0.35 (39%) in optB88-vdW and 0.16 (18%) in RPBE. On average rev-vdW-DF2 put the 7 from the gas 0.56 eV (77%) too low, the 5 splittings on the surface 0.29 eV (31%) too low and the 3 recombinations 0.28 eV (22%) too high. In rev-vdW-DF2, 29 differences between them of over 0.2 eV (0.87 on average) were 58% off, and 86% had the right sign. So rev-vdW-DF2 missed our pass mark (0.2 eV and 25%, with differences under 50% off and 85% right in sign). RPBE met it. Trends between faces are barely tested. No measured case had a halogen, a precursor or a large ligand, or was on Mo or a silicide.", "Against 9 binding energies of H, O and small molecules on Ru, Rh and Ir, derived from measurements, the mean absolute error was 0.33 eV (29% of the mean size) in rev-vdW-DF2, 0.49 (43%) in r²SCAN+rVV10, 0.33 (29%) in optB88-vdW and 0.29 (25%) in RPBE. In rev-vdW-DF2, all of them were too strong. RPBE's error is mostly that of NH₃ and two alkanes, which it binds too weakly or not at all. In rev-vdW-DF2, 7 differences between them of over 0.2 eV (0.61 on average) were 25% off, and 100% had the right sign. So rev-vdW-DF2 missed our pass mark (0.2 eV and 25%, with differences under 50% off and 85% right in sign). Trends between faces are barely tested. No measured case had a halogen, a precursor or a large ligand, or was on Mo or a compound."], "this_network": {"fragments": 93, "steps": {"with a saddle": 148, "with no saddle on their lowest proposed path": 3, "with an estimated top": 2}, "layers": 19}, "how_steps_are_given": "Each functional's list is the reaction energy and the barrier (electronic, in eV), and log10 of the rate constant per second at 200, 300 and 400 °C. All are for the bare face, and count from reactants that lie apart, so crowding changes them. A rate is the constant times each reactant's coverage, and a landing's is for one site at its dose's pressure. The bonds and the prefactor are rev-vdW-DF2's, and the prefactor goes with the electronic barrier at 300 °C. The lists of fastest steps rank only scissions, chosen transfers and desorption, and not additions or most other reverse steps, which may be faster.", "cycle": {"simulation": "rev-vdW-DF2's at 475 °C", "outcome": "self-limited growth", "its last cycle's balance for each W atom, to two figures, without traces but with side reactions, which an endless supply of gas can make huge": "W((CH3)3CN)2(N(CH3)2)2(g) + 5.7e+07 HCOOH(g) → W(s) + 5.7e+07 CO2(g) + 29 CO(g) + 5.7e+07 H2(g) + 2 N2(g) + 5.4 H2O(g)", "route": "One closed route along that cycle's net flows, for one unit of W. Others run beside it, so its net reaction needn't be the balance.", "net": {"reaction": "W((CH3)3CN)2(N(CH3)2)2(g) + 12 HCOOH(g) → W(s) + 24 CO(g) + 27 H2(g) + 2 N2(g)", "electronic energy, and free energy at 200, 300 and 400 °C with each gas at 1 bar, in eV": {"rev-vdW-DF2": [35.69, 2.95, -2.46, -7.91], "r²SCAN+rVV10": [39.03, 6.28, 0.87, -4.58], "optB88-vdW": [33.7, 0.96, -4.45, -9.9], "RPBE": [30.22, -2.52, -7.93, -13.38]}, "agreement": "The functionals disagree on the sign at 300 °C, where they differ by up to 8.80 eV, or 224% of its mean size.", "by_other_methods": {"about": "Enthalpy at 298 K, partly from measurement. The gases and the solid's free atoms are in each method, in Gaussians, with rev-vdW-DF2's vibrations. The atoms condense by their elements' measured enthalpies of sublimation (CRC Handbook, 2000), and a compound forms from its elements in rev-vdW-DF2. It has no spin–orbit coupling, whose lowering of a heavy atom would put deposition further downhill. No rate or simulation uses it. Against the tabulated enthalpies of 12 reductions of gaseous halides and oxides by H₂, the mean absolute error was 0.46 eV (20% of the mean size) in ωB97M-V, 0.55 (23%) in ωB97M(2) and 0.35 (15%) in CCSD(T). So ωB97M-V missed our pass mark (0.5 eV and 15%). On the 26 reactions by which the slabs' methods were checked, the mean absolute error was 0.72 eV (21% of the mean size) in ωB97M-V, 0.85 (25%) in ωB97M(2) and 0.32 (9.4%) in CCSD(T). On the 3 that burn ligands, the mean absolute error was 1.68 eV (2.7% of the mean size) in ωB97M-V, 1.68 (2.7%) in ωB97M(2) and 0.32 (2.1%) in CCSD(T) (on the 1 that gave a value). No scored case had Rh or Ir.", "enthalpy_at_25_°C_eV": {"ωB97M-V": 22.7, "ωB97M(2)": 22.57}}}, "doses": [{"dose": "W((CH3)3CN)2(N(CH3)2)2", "sum": "W((CH3)3CN)2(N(CH3)2)2(g) + 12 O* → W(s) + 12 CO(g) + 15 H2(g) + 2 N2(g)", "steps": [{"step": "W((CH3)3CN)2(N(CH3)2)2(g) → W((CH3)3CN)2(N(CH3)2)2*", "rev-vdW-DF2": [-4.58, 0.0, 3.6, 3.6, 3.5], "r²SCAN+rVV10": [-5.2, 0.0, 3.6, 3.6, 3.5], "optB88-vdW": [-4.61, 0.0, 3.6, 3.6, 3.5], "RPBE": [-0.61, 0.0, -0.2, -1.4, -2.1]}, {"step": "W((CH3)3CN)2(N(CH3)2)2* → W((CH3)3CN)2(N(CH3)2)* + N(CH3)2*", "rev-vdW-DF2": [-0.97, 0.19, 12.0, 12.3, 12.5], "r²SCAN+rVV10": [-1.11, 0.18, 12.1, 12.4, 12.6], "optB88-vdW": [-0.86, 0.2, 11.9, 12.2, 12.5], "RPBE": [-1.41, 0.0, 13.0, 13.1, 13.1], "bonds_at_the_saddle": "W–N 3.57 Å", "log10_prefactor": 14.0}, {"step": "W((CH3)3CN)2(N(CH3)2)* → W((CH3)3CN)2* + N(CH3)2*", "rev-vdW-DF2": [-0.44, 0.96, 2.8, 4.5, 5.7], "r²SCAN+rVV10": [-0.4, 1.01, 2.3, 4.1, 5.3], "optB88-vdW": [-0.46, 1.0, 2.4, 4.1, 5.4], "RPBE": [-0.55, 1.39, -1.8, 0.7, 2.5], "bonds_at_the_saddle": "W–N 2.59 Å", "log10_prefactor": 12.9}, {"step": "W((CH3)3CN)2* → W(CH3C(CH2)(CH3)N)((CH3)3CN)* + H*", "rev-vdW-DF2": [-0.76, 0.68, 6.2, 7.1, 7.8], "r²SCAN+rVV10": [-1.08, 0.5, 8.2, 8.8, 9.2], "optB88-vdW": [-0.46, 0.98, 3.1, 4.5, 5.6], "RPBE": [0.06, 1.5, -2.4, 0.0, 1.7], "bonds_at_the_saddle": "C–H 1.41 Å", "log10_prefactor": 13.2}, {"step": "W(CH3C(CH2)(CH3)N)((CH3)3CN)* → W((CH3)3CN)* + CH3C(CH2)(CH3)N*", "rev-vdW-DF2": [-0.15, 0.86, 5.2, 6.9, 8.0], "r²SCAN+rVV10": [-0.23, 1.01, 3.6, 5.5, 6.9], "optB88-vdW": [-0.17, 0.74, 6.5, 7.9, 8.9], "RPBE": [-0.37, 0.4, 10.2, 10.9, 11.5], "bonds_at_the_saddle": "W–C 3.19 Å", "log10_prefactor": 14.5}, {"step": "W((CH3)3CN)* → W(CH3C(CH2)(CH3)N)* + H*", "rev-vdW-DF2": [-0.2, 0.68, 6.5, 7.6, 8.3], "r²SCAN+rVV10": [-0.3, 0.7, 6.3, 7.4, 8.2], "optB88-vdW": [-0.15, 0.75, 5.8, 7.0, 7.8], "RPBE": [-0.17, 0.72, 6.1, 7.2, 8.0], "bonds_at_the_saddle": "C–H 1.49 Å", "log10_prefactor": 13.5}, {"step": "W(CH3C(CH2)(CH3)N)* → W* + CH3C(CH2)(CH3)N*", "rev-vdW-DF2": [-0.29, 0.15, 11.0, 11.3, 11.5], "r²SCAN+rVV10": [-0.36, 0.14, 11.1, 11.4, 11.6], "optB88-vdW": [-0.22, 0.16, 10.8, 11.1, 11.4], "RPBE": [-0.25, 0.21, 10.4, 10.8, 11.0], "bonds_at_the_saddle": "W–C 2.58 Å", "log10_prefactor": 12.6}, {"step": "CH3C(CH2)(CH3)N* → CH3C(CH3)N* + CH2*", "times": "2", "rev-vdW-DF2": [-0.38, 0.55, 8.2, 9.2, 9.8], "r²SCAN+rVV10": [-0.45, 0.53, 8.4, 9.3, 9.9], "optB88-vdW": [-0.34, 0.59, 7.8, 8.8, 9.5], "RPBE": [-0.37, 0.59, 7.7, 8.7, 9.5], "bonds_at_the_saddle": "C–C 2.09 Å", "log10_prefactor": 14.0}, {"step": "CH3C(CH3)N* → CH3C(CH2)N* + H*", "times": "2", "rev-vdW-DF2": [-0.7, 0.57, 8.0, 8.9, 9.5], "r²SCAN+rVV10": [-0.9, 0.59, 7.8, 8.7, 9.3], "optB88-vdW": [-0.58, 0.65, 7.2, 8.2, 8.9], "RPBE": [-0.59, 0.64, 7.3, 8.3, 9.0], "bonds_at_the_saddle": "C–H 1.54 Å", "log10_prefactor": 13.9}, {"step": "CH3C(CH2)N* → CH3C(CH)N* + H*", "times": "2", "rev-vdW-DF2": [-0.54, 0.35, 10.4, 10.9, 11.2], "r²SCAN+rVV10": [-0.64, 0.35, 10.4, 10.9, 11.3], "optB88-vdW": [-0.54, 0.39, 10.0, 10.6, 11.0], "RPBE": [-0.55, 0.37, 10.2, 10.7, 11.1], "bonds_at_the_saddle": "C–H 1.53 Å", "log10_prefactor": 14.0}, {"step": "CH3C(CH)N* → CH3CN* + CH*", "times": "2", "rev-vdW-DF2": [-0.93, 0.64, 7.1, 8.2, 8.9], "r²SCAN+rVV10": [-1.23, 0.55, 8.1, 9.0, 9.6], "optB88-vdW": [-0.84, 0.73, 6.1, 7.3, 8.2], "RPBE": [-0.96, 0.71, 6.3, 7.6, 8.4], "bonds_at_the_saddle": "C–C 1.91 Å", "log10_prefactor": 13.8}, {"step": "N(CH3)2* → CH3NCH2* + H*", "times": "2", "rev-vdW-DF2": [-0.93, 0.49, 8.7, 9.4, 9.9], "r²SCAN+rVV10": [-1.16, 0.49, 8.6, 9.3, 9.8], "optB88-vdW": [-0.8, 0.57, 7.8, 8.7, 9.3], "RPBE": [-0.86, 0.54, 8.1, 8.9, 9.5], "bonds_at_the_saddle": "C–H 1.47 Å", "log10_prefactor": 13.7}, {"step": "CH3NCH2* → CH3NCH* + H*", "times": "2", "rev-vdW-DF2": [-0.7, 0.27, 11.2, 11.6, 11.9], "r²SCAN+rVV10": [-0.89, 0.28, 11.1, 11.5, 11.8], "optB88-vdW": [-0.64, 0.3, 11.0, 11.4, 11.7], "RPBE": [-0.67, 0.29, 11.0, 11.4, 11.7], "bonds_at_the_saddle": "C–H 1.63 Å", "log10_prefactor": 14.0}, {"step": "CH3NCH* → CH3N* + CH*", "times": "2", "rev-vdW-DF2": [-1.26, 0.59, 7.2, 8.2, 8.9], "r²SCAN+rVV10": [-1.36, 0.69, 6.2, 7.4, 8.2], "optB88-vdW": [-1.29, 0.53, 7.8, 8.7, 9.4], "RPBE": [-1.3, 0.57, 7.4, 8.4, 9.1], "bonds_at_the_saddle": "C–N 2.00 Å", "log10_prefactor": 13.4}, {"step": "CH3CN* → CH2CN* + H*", "times": "2", "rev-vdW-DF2": [0.31, 0.92, 4.6, 6.1, 7.1], "r²SCAN+rVV10": [0.25, 0.96, 4.1, 5.7, 6.8], "optB88-vdW": [0.38, 1.0, 3.7, 5.4, 6.5], "RPBE": [0.41, 1.05, 3.2, 4.9, 6.1], "bonds_at_the_saddle": "C–H 1.59 Å", "log10_prefactor": 14.1}, {"step": "CH2CN* → CHCN* + H*", "times": "2", "rev-vdW-DF2": [-0.27, 0.78, 6.0, 7.2, 8.1], "r²SCAN+rVV10": [-0.45, 0.71, 6.8, 7.9, 8.6], "optB88-vdW": [-0.16, 0.89, 4.8, 6.2, 7.2], "RPBE": [-0.13, 0.92, 4.5, 6.0, 7.0], "bonds_at_the_saddle": "C–H 1.43 Å", "log10_prefactor": 14.1}, {"step": "CHCN* → CN* + CH*", "times": "2", "rev-vdW-DF2": [-1.27, 0.35, 9.8, 10.4, 10.8], "r²SCAN+rVV10": [-1.48, 0.36, 9.7, 10.3, 10.8], "optB88-vdW": [-1.31, 0.33, 10.0, 10.6, 11.0], "RPBE": [-1.34, 0.35, 9.8, 10.4, 10.8], "bonds_at_the_saddle": "C–C 1.94 Å", "log10_prefactor": 13.5}, {"step": "CH3N* → CH2N* + H*", "times": "2", "rev-vdW-DF2": [-0.19, 0.52, 8.1, 8.8, 9.3], "r²SCAN+rVV10": [-0.3, 0.49, 8.4, 9.1, 9.6], "optB88-vdW": [-0.13, 0.6, 7.2, 8.1, 8.7], "RPBE": [-0.11, 0.62, 7.0, 7.9, 8.6], "bonds_at_the_saddle": "C–H 1.56 Å", "log10_prefactor": 13.4}, {"step": "CH2N* → HCN* + H*", "times": "2", "rev-vdW-DF2": [-0.84, 0.38, 10.5, 10.9, 11.3], "r²SCAN+rVV10": [-1.12, 0.27, 11.6, 11.9, 12.1], "optB88-vdW": [-0.72, 0.49, 9.3, 10.0, 10.5], "RPBE": [-0.79, 0.45, 9.7, 10.3, 10.7], "bonds_at_the_saddle": "C–H 1.45 Å", "log10_prefactor": 14.3}, {"step": "HCN* → CH* + N*", "times": "2", "rev-vdW-DF2": [-0.8, 0.97, 3.3, 5.0, 6.3], "r²SCAN+rVV10": [-0.92, 1.04, 2.6, 4.5, 5.8], "optB88-vdW": [-0.84, 0.92, 3.9, 5.5, 6.7], "RPBE": [-0.83, 0.98, 3.2, 5.0, 6.2], "bonds_at_the_saddle": "C–N 2.00 Å", "log10_prefactor": 13.6}, {"step": "CN* → C* + N*", "times": "2", "rev-vdW-DF2": [-0.63, 1.5, -2.3, 0.4, 2.3], "r²SCAN+rVV10": [-0.75, 1.57, -3.1, -0.3, 1.8], "optB88-vdW": [-0.63, 1.48, -2.1, 0.6, 2.5], "RPBE": [-0.54, 1.49, -2.2, 0.5, 2.4], "bonds_at_the_saddle": "C–N 1.85 Å", "log10_prefactor": 13.6}, {"step": "CH2* → CH* + H*", "times": "2", "rev-vdW-DF2": [-0.88, 0.18, 11.9, 12.1, 12.2], "r²SCAN+rVV10": [-1.08, 0.09, 12.8, 12.9, 12.9], "optB88-vdW": [-0.86, 0.22, 11.4, 11.7, 11.9], "RPBE": [-0.92, 0.15, 12.2, 12.3, 12.5], "bonds_at_the_saddle": "C–H 1.46 Å", "log10_prefactor": 13.7}, {"step": "CH* → C* + H*", "times": "10", "rev-vdW-DF2": [0.11, 1.28, 0.6, 2.8, 4.4], "r²SCAN+rVV10": [0.01, 1.27, 0.7, 2.9, 4.4], "optB88-vdW": [0.17, 1.33, 0.1, 2.3, 4.0], "RPBE": [0.25, 1.32, 0.2, 2.5, 4.1], "bonds_at_the_saddle": "C–H 1.58 Å", "log10_prefactor": 14.1}, {"step": "C* + O* → CO*", "times": "12", "rev-vdW-DF2": [1.85, 2.49, -13.0, -8.4, -5.2], "r²SCAN+rVV10": [2.06, 2.76, -15.9, -10.8, -7.2], "optB88-vdW": [1.81, 2.45, -12.6, -8.0, -4.9], "RPBE": [1.53, 2.36, -11.6, -7.2, -4.2], "bonds_at_the_saddle": "C–O 1.88 Å", "log10_prefactor": 13.5}, {"step": "CO* → CO(g)", "times": "12", "rev-vdW-DF2": [2.05, 2.05, -5.1, -1.4, 1.2], "r²SCAN+rVV10": [2.33, 2.33, -8.1, -3.9, -1.0], "optB88-vdW": [1.95, 1.95, -4.0, -0.5, 1.9], "RPBE": [1.52, 1.52, 0.5, 3.2, 5.1], "log10_prefactor": 16.6}, {"step": "2 H* → H2*", "times": "15", "rev-vdW-DF2": [1.03, 1.07, 2.5, 4.6, 6.0], "r²SCAN+rVV10": [1.21, 1.23, 0.6, 3.0, 4.8], "optB88-vdW": [1.0, 1.05, 2.8, 4.7, 6.1], "RPBE": [1.01, 1.06, 2.7, 4.7, 6.1], "bonds_at_the_saddle": "H–H 1.05 Å", "log10_prefactor": 14.0}, {"step": "H2* → H2(g)", "times": "15", "rev-vdW-DF2": [0.43, 0.43, 10.3, 11.0, 11.5], "r²SCAN+rVV10": [0.58, 0.58, 8.8, 9.7, 10.4], "optB88-vdW": [0.37, 0.37, 11.0, 11.5, 11.9], "RPBE": [0.25, 0.25, 12.2, 12.6, 12.8], "log10_prefactor": 14.8}, {"step": "2 N* → N2*", "times": "2", "rev-vdW-DF2": [2.17, 2.52, -13.3, -8.6, -5.3], "r²SCAN+rVV10": [2.31, 2.74, -15.6, -10.6, -7.0], "optB88-vdW": [2.24, 2.54, -13.4, -8.8, -5.5], "RPBE": [2.15, 2.49, -12.9, -8.3, -5.1], "bonds_at_the_saddle": "N–N 1.79 Å", "log10_prefactor": 13.5}, {"step": "N2* → N2(g)", "times": "2", "rev-vdW-DF2": [1.7, 1.7, -1.6, 1.5, 3.6], "r²SCAN+rVV10": [2.02, 2.02, -5.1, -1.4, 1.2], "optB88-vdW": [1.55, 1.55, 0.0, 2.8, 4.8], "RPBE": [0.9, 0.9, 6.9, 8.5, 9.7], "log10_prefactor": 16.4}, {"step": "W* → W(s)", "reaction_energy_eV": {"rev-vdW-DF2": -1.3, "r²SCAN+rVV10": -1.36, "optB88-vdW": -1.22, "RPBE": -1.2}}]}, {"dose": "HCOOH", "sum": "12 HCOOH(g) → 12 CO(g) + 12 H2(g) + 12 O*", "steps": [{"step": "HCOOH(g) → HCOOH*", "times": "12", "rev-vdW-DF2": [-1.81, 0.0, 5.1, 5.0, 5.0], "r²SCAN+rVV10": [-2.12, 0.0, 5.1, 5.0, 5.0], "optB88-vdW": [-1.81, 0.0, 5.1, 5.0, 5.0], "RPBE": [-0.78, 0.0, 5.1, 5.0, 5.0]}, {"step": "HCOOH* → COOH* + H*", "times": "12", "rev-vdW-DF2": [-0.42, 0.5, 9.6, 10.3, 10.9], "r²SCAN+rVV10": [-0.53, 0.47, 10.0, 10.7, 11.1], "optB88-vdW": [-0.33, 0.59, 8.6, 9.5, 10.2], "RPBE": [-0.58, 0.37, 11.0, 11.5, 11.9], "bonds_at_the_saddle": "C–H 1.41 Å", "log10_prefactor": 14.7}, {"step": "COOH* → COH* + O*", "times": "12", "rev-vdW-DF2": [-1.68, 0.23, 11.3, 11.6, 11.9], "r²SCAN+rVV10": [-1.83, 0.24, 11.1, 11.5, 11.7], "optB88-vdW": [-1.67, 0.23, 11.3, 11.6, 11.9], "RPBE": [-1.65, 0.28, 10.7, 11.2, 11.5], "bonds_at_the_saddle": "O–C 1.67 Å", "log10_prefactor": 13.6}, {"step": "COH* → CO* + H*", "times": "12", "rev-vdW-DF2": [-0.69, 0.99, 4.2, 5.7, 6.8], "r²SCAN+rVV10": [-0.82, 1.03, 3.8, 5.4, 6.6], "optB88-vdW": [-0.7, 1.03, 3.7, 5.4, 6.5], "RPBE": [-0.63, 1.09, 3.2, 4.9, 6.1], "bonds_at_the_saddle": "O–H 1.26 Å", "log10_prefactor": 14.4}, {"step": "CO* → CO(g)", "times": "12", "values": "as above"}, {"step": "2 H* → H2*", "times": "12", "values": "as above"}, {"step": "H2* → H2(g)", "times": "12", "values": "as above"}]}]}, "competing_reactions": {"fastest_steps_of_each_reactant_and_ligand": {"W((CH3)3CN)2(N(CH3)2)2*": [{"step": "W((CH3)3CN)2(N(CH3)2)2* → W((CH3)3CN)2(N(CH3)2)* + N(CH3)2*", "values": "as above"}, {"step": "W((CH3)3CN)2(N(CH3)2)2* → W(CH3C(CH2)(CH3)N)((CH3)3CN)(N(CH3)2)2* + H*", "rev-vdW-DF2": [-0.68, 0.55, 8.5, 9.3, 9.8], "r²SCAN+rVV10": [-0.81, 0.58, 8.1, 9.0, 9.6], "optB88-vdW": [-0.56, 0.64, 7.5, 8.5, 9.2], "RPBE": [-0.55, 0.68, 7.1, 8.2, 8.9], "bonds_at_the_saddle": "C–H 1.51 Å", "log10_prefactor": 14.1}, {"step": "W((CH3)3CN)2(N(CH3)2)2* → W((CH3)3CN)2(CH3NCH2)(N(CH3)2)* + H*", "rev-vdW-DF2": [-1.07, 0.54, 8.3, 9.1, 9.7], "r²SCAN+rVV10": [-1.29, 0.51, 8.5, 9.3, 9.8], "optB88-vdW": [-0.92, 0.7, 6.6, 7.7, 8.5], "RPBE": [-1.03, 0.88, 4.7, 6.1, 7.1], "bonds_at_the_saddle": "C–H 1.54 Å", "log10_prefactor": 13.8}, {"step": "W((CH3)3CN)2(N(CH3)2)2* → W((CH3)3CN)2(N(CH3)2)2(g)", "rev-vdW-DF2": [4.58, 4.58, -25.4, -16.9, -10.9], "r²SCAN+rVV10": [5.2, 5.2, -32.0, -22.3, -15.5], "optB88-vdW": [4.61, 4.61, -25.8, -17.2, -11.1], "RPBE": [0.61, 0.61, 13.0, 13.1, 13.1], "log10_prefactor": 23.4}], "HCOOH*": [{"step": "HCOOH* → HCO* + OH*", "rev-vdW-DF2": [-1.48, 0.24, 11.2, 11.5, 11.8], "r²SCAN+rVV10": [-1.66, 0.27, 10.8, 11.3, 11.6], "optB88-vdW": [-1.44, 0.21, 11.4, 11.8, 12.0], "RPBE": [-1.38, 0.2, 11.5, 11.9, 12.1], "bonds_at_the_saddle": "C–O 1.87 Å", "log10_prefactor": 13.6}, {"step": "HCOOH* → CHOH* + O*", "rev-vdW-DF2": [-1.23, 0.35, 9.8, 10.4, 10.8], "r²SCAN+rVV10": [-1.36, 0.35, 9.8, 10.4, 10.8], "optB88-vdW": [-1.18, 0.34, 9.8, 10.4, 10.9], "RPBE": [-1.22, 0.35, 9.7, 10.3, 10.8], "bonds_at_the_saddle": "O–C 1.92 Å", "log10_prefactor": 13.4}, {"step": "HCOOH* → COOH* + H*", "values": "as above"}, {"step": "HCOOH* → HCOOH(g)", "rev-vdW-DF2": [1.81, 1.81, -0.8, 2.4, 4.7], "r²SCAN+rVV10": [2.12, 2.12, -4.1, -0.3, 2.4], "optB88-vdW": [1.81, 1.81, -0.9, 2.4, 4.6], "RPBE": [0.78, 0.78, 10.1, 11.4, 12.3], "log10_prefactor": 18.3}], "(CH3)3CN*": [{"step": "(CH3)3CN* → CH3C(CH2)(CH3)N* + H*", "rev-vdW-DF2": [-0.32, 0.85, 5.2, 6.5, 7.4], "r²SCAN+rVV10": [-0.48, 0.87, 5.0, 6.4, 7.3], "optB88-vdW": [-0.18, 0.95, 4.1, 5.6, 6.7], "RPBE": [-0.12, 0.98, 3.8, 5.3, 6.4], "bonds_at_the_saddle": "C–H 1.56 Å", "log10_prefactor": 14.0}], "N(CH3)2*": [{"step": "N(CH3)2* → CH3NCH2* + H*", "values": "as above"}, {"step": "N(CH3)2* + HCOOH* → HN(CH3)2* + HCOO*", "rev-vdW-DF2": [-0.36, 0.55, 7.6, 8.5, 9.2], "r²SCAN+rVV10": [-0.37, 0.65, 6.5, 7.6, 8.4], "optB88-vdW": [-0.39, 0.51, 8.0, 8.8, 9.4], "RPBE": [-0.51, 0.51, 8.0, 8.9, 9.4], "bonds_at_the_saddle": "O–H 1.08 Å, N–H 1.63 Å", "log10_prefactor": 13.3}]}, "the_precursor_alone": {"about": "One dose and purge of the precursor on the clean face at 400 °C, in rev-vdW-DF2's simulation.", "gases_given_off_less_taken_up_per_nm2": {"H2(g)": 11, "W((CH3)3CN)2(N(CH3)2)2(g)": -0.76, "N2(g)": 0.04, "CH3C(CH2)CH3(g)": 0.0084}, "left_on_each_nm2": {"C2*": 4.5, "N*": 2.9, "C*": 0.061}, "one_of_its_routes": "W((CH3)3CN)2(N(CH3)2)2(g) → W(s) + 15 H2(g) + 6 C2* + 4 N*", "steps": [{"step": "W((CH3)3CN)2(N(CH3)2)2(g) → W((CH3)3CN)2(N(CH3)2)2*", "values": "as above"}, {"step": "W((CH3)3CN)2(N(CH3)2)2* → W((CH3)3CN)2(N(CH3)2)* + N(CH3)2*", "values": "as above"}, {"step": "W((CH3)3CN)2(N(CH3)2)* → W((CH3)3CN)2* + N(CH3)2*", "values": "as above"}, {"step": "W((CH3)3CN)2* → W(CH3C(CH2)(CH3)N)((CH3)3CN)* + H*", "values": "as above"}, {"step": "W(CH3C(CH2)(CH3)N)((CH3)3CN)* → W((CH3)3CN)* + CH3C(CH2)(CH3)N*", "values": "as above"}, {"step": "W((CH3)3CN)* → W(CH3C(CH2)(CH3)N)* + H*", "values": "as above"}, {"step": "W(CH3C(CH2)(CH3)N)* → W* + CH3C(CH2)(CH3)N*", "values": "as above"}, {"step": "CH3C(CH2)(CH3)N* → CH3C(CH3)N* + CH2*", "times": "2", "values": "as above"}, {"step": "CH3C(CH3)N* → CH3C(CH2)N* + H*", "times": "2", "values": "as above"}, {"step": "CH3C(CH2)N* → CH3C(CH)N* + H*", "times": "2", "values": "as above"}, {"step": "CH3C(CH)N* → CH3CN* + CH*", "times": "2", "values": "as above"}, {"step": "N(CH3)2* → CH3NCH2* + H*", "times": "2", "values": "as above"}, {"step": "CH3NCH2* → CH3NCH* + H*", "times": "2", "values": "as above"}, {"step": "CH3NCH* → CH3N* + CH*", "times": "2", "values": "as above"}, {"step": "CH3CN* → CH2CN* + H*", "times": "2", "values": "as above"}, {"step": "CH2CN* → CHCN* + H*", "times": "2", "values": "as above"}, {"step": "CHCN* → CN* + CH*", "times": "2", "values": "as above"}, {"step": "CH3N* → CH2N* + H*", "times": "2", "values": "as above"}, {"step": "CH2N* → HCN* + H*", "times": "2", "values": "as above"}, {"step": "HCN* → CH* + N*", "times": "2", "values": "as above"}, {"step": "CN* → C* + N*", "times": "2", "values": "as above"}, {"step": "CH2* → CH* + H*", "times": "2", "values": "as above"}, {"step": "CH* → C* + H*", "times": "10", "values": "as above"}, {"step": "2 C* → C2*", "times": "6", "rev-vdW-DF2": [-0.17, 1.71, -4.8, -1.7, 0.5], "r²SCAN+rVV10": [-0.07, 1.87, -6.5, -3.1, -0.7], "optB88-vdW": [-0.24, 1.65, -4.1, -1.1, 1.0], "RPBE": [-0.37, 1.5, -2.5, 0.2, 2.2], "bonds_at_the_saddle": "C–C 2.04 Å", "log10_prefactor": 13.4}, {"step": "2 H* → H2*", "times": "15", "values": "as above"}, {"step": "H2* → H2(g)", "times": "15", "values": "as above"}, {"step": "W* → W(s)", "values": "as above"}]}, "by_thermodynamics": {"about": "Each reactant's most favourable overall reaction by itself or with the film, whatever its rate, among the calculated solids and this network's gases, by rev-vdW-DF2's free energy at 300 °C.", "W((CH3)3CN)2(N(CH3)2)2": {"reaction": "19 W(s) + W((CH3)3CN)2(N(CH3)2)2(g) → 4 W2N(s) + 12 WC(s) + 15 H2(g)", "electronic energy, and free energy at 200, 300 and 400 °C with each gas at 1 bar, in eV": {"rev-vdW-DF2": [-3.32, -14.01, -15.5, -17.01], "r²SCAN+rVV10": [-1.7, -12.39, -13.88, -15.39], "optB88-vdW": [-2.78, -13.46, -14.96, -16.47], "RPBE": [2.72, -7.97, -9.46, -10.97]}, "agreement": "The functionals agree on the sign at 300 °C, where they differ by up to 6.04 eV, or 45% of its mean size."}, "HCOOH": {"reaction": "1.723 W(s) + HCOOH(g) → 0.04255 W17O47(s) + WC(s) + H2(g)", "electronic energy, and free energy at 200, 300 and 400 °C with each gas at 1 bar, in eV": {"rev-vdW-DF2": [-2.75, -2.6, -2.52, -2.45], "r²SCAN+rVV10": [-2.85, -2.7, -2.62, -2.55], "optB88-vdW": [-3.01, -2.86, -2.78, -2.71], "RPBE": [-1.79, -1.64, -1.56, -1.49]}, "agreement": "The functionals agree on the sign at 300 °C, where they differ by up to 1.22 eV, or 51% of its mean size."}}, "decomposition_in_the_gas": {"method": "Single points in Gaussian bases in our DFT code, on PBE0-D3(BJ) structures, for the single steps that a search with the learned potential OrbMol-v2 found likeliest. Saddles have transition-state theory's rates, and bonds that break without one a ceiling, from rejoining at every collision. The rates are for 10 Pa of the vapour in 100 Pa of N2, and are forward ones alone, so less is lost where the products rejoin. Surfaces, chains and routes of several steps aren't counted, and can be far faster. Against 5 measured rates of silanes' and aluminium alkyls' eliminations at high pressure, the rates were off by a mean factor of 18.1 in ωB97M-V, 19.8 in PBE0-D3(BJ) and 86.0 in r²SCAN-D4. As free-energy barriers, in ωB97M-V, 8 differences between them of over 0.2 eV (0.68 on average) were 29% off, and 100% had the right sign. So ωB97M-V missed our pass mark (tenfold, with differences under 50% off and 85% right in sign). No transition metal's rate was checked, nor the slowing at low pressure. These rates aren't in the simulation.", "W((CH3)3CN)2(N(CH3)2)2": {"fastest_at_400_°C": "W((CH3)3CN)2(N(CH3)2)2 → W((CH3)3CN)2(CH3NCH2) + HN(CH3)2", "log10 of the calculated channels' forward rate per second at 200, 300 and 400 °C": {"ωB97M-V": [-10.3, -5.3, -1.9], "PBE0-D3(BJ)": [-10.3, -5.1, -1.4], "r²SCAN-D4": [-8.5, -3.5, -0.1], "ωB97M(2)": [-10.2, -5.3, -1.8]}}, "HCOOH": {"fastest_at_400_°C": "HCOOH → H2O + CO", "log10 of the calculated channels' forward rate per second at 200, 300 and 400 °C": {"ωB97M-V": [-18.4, -13.1, -9.4], "PBE0-D3(BJ)": [-18.0, -12.8, -9.1], "r²SCAN-D4": [-16.7, -11.7, -8.2], "ωB97M(2)": [-18.3, -13.0, -9.3], "CCSD(T)": [-18.4, -13.1, -9.3]}}}}, "simulated_growth": {"about": "Simulated every 25 °C. Growth is the metal's atoms a nm² in the last cycle, and counts from 0.15. It's unlimited, as in chemical vapour deposition, if it's over 30 or if a dose of the precursor by itself still deposits over a quarter as much after 200 to 1,900 s of it, on the shared steps, which lack any traps or routes that this cycle's add. That deposit may then still be changing, by tenfold or more. What one reactant deposits otherwise is named at about that share, and etching is a net loss of the metal. Such rates assume an endless supply of gas. Self-limited growth needn't be saturated, since the cycle may clear the residues that stop a reactant by itself. A window is where growth is self-limited, the metal's share of the deposit is within 9 at.% of the film's, the precursor doesn't go on depositing with its residues, and no foreign solid is named. One is named only if it's favoured at the end of every dose (in unlimited growth, of the precursor's), among the elements and the incomplete set of compounds, nearly all binary, that were calculated. The face also has to hold over one atom a nm² of each of its foreign elements, even if only in whole ligands, so a solid may be favoured within a window too. Of several, the one that gains most for each of its atoms is named, though another may be more stable. All four functionals put every checked deposition from a halide, a carbonyl or RuO4 too far uphill, by about half of its enthalpy's mean size, so a lack of growth, or etching, may be false even where they agree.", "doubt": "The precursor's carbon has no sink in the model's main runs, so any that stays shuts the face, and limits the growth by assumption. A lack of deposition by the precursor alone, or a window's upper end, is therefore no sign that it's stable. In the other limit, if its carbon can also become graphite with no barrier, which may be too easy, the precursor alone first goes on depositing at 450 °C in rev-vdW-DF2. Only bare C atoms and chains become graphite, so any other fragments can jam the face, and delay that by over 100 K. Near or below the simulated amounts of O*, DFT's layers rebuild the face or react, so their saturation is unsure, and a real face may go on reacting.", "rev-vdW-DF2": {"outcomes": {"50 °C": "no growth of W, with solid W17O47 favoured", "75 to 100 °C": "no growth of W, with solid C favoured", "125 to 175 °C": "no growth of W, with solid W17O47 favoured", "200 °C": "no growth of W, with solid WC favoured", "225 °C": "no growth of W", "250 to 350 °C": "no growth of W, with solid W17O47 favoured", "375 to 450 °C": "no growth of W", "475 to 650 °C": "self-limited growth"}, "°C": [100, 150, 200, 250, 300, 350, 400], "W in a cycle": [0, 0, 0.0066, 0, 0, 0, 0.035], "W from the precursor alone, with no sink for its carbon": [0, 0, 0, 0, 0, 0, 0], "W from the precursor alone, if its residues can form solids, and its carbon graphite, with no barrier": [0, 0, 0, 0, 0, 0, 0.022], "C left in broken ligands by its first dose": [12, 12, 11, 10, 10, 9.5, 9.0], "at_400_°C_where_the_cycles_give_no_growth": {"left_on_each_nm2": {"O*": 14, "N*": 7.5}, "most_limiting_step": "2 N* → N2*, in the dose and purge of W((CH3)3CN)2(N(CH3)2)2. Its barrier on the bare face is 2.52 eV. Made ten times faster both ways, it raises the growth a few cycles later from 0.035 to 0.059, the most of 61 tried that pile up no residue. Over the last 20 of 200 more cycles the mean growth is 0.059 with that haste, and 0.035 without."}}, "r²SCAN+rVV10": {"outcomes": {"50 to 400 °C": "no growth of W, with solid W17O47 favoured", "425 to 500 °C": "no growth of W", "525 to 650 °C": "self-limited growth"}, "°C": [100, 150, 200, 250, 300, 350, 400], "W in a cycle": [0, 0, 0, 0.0055, 0, 0, 0.0056], "W from the precursor alone, with no sink for its carbon": [0, 0, 0, 0, 0, 0, 0], "W from the precursor alone, if its residues can form solids, and its carbon graphite, with no barrier": [0, 0, 0, 0, 0, 0, 0], "C left in broken ligands by its first dose": [11, 12, 11, 10, 10, 9.8, 9.5], "at_400_°C_where_the_cycles_give_no_growth": {"left_on_each_nm2": {"O*": 14, "N*": 7.9}, "most_limiting_step": "2 N* → N2*, in the dose and purge of HCOOH. Its barrier on the bare face is 2.74 eV. Made ten times faster both ways, it raises the growth a few cycles later from 0.0056 to 0.0098, the most of 63 tried that pile up no residue. Over the last 20 of 200 more cycles the mean growth is 0.01 with that haste, and 0.0056 without."}}, "optB88-vdW": {"outcomes": {"50 to 75 °C": "no growth of W, with solid W17O47 favoured", "100 to 125 °C": "no growth of W, with solid C favoured", "150 °C": "no growth of W, with solid W17O47 favoured", "175 to 200 °C": "no growth of W, with solid WC favoured", "225 to 250 °C": "no growth of W", "275 to 300 °C": "no growth of W, with solid W17O47 favoured", "325 to 375 °C": "no growth of W, with solid C favoured", "400 to 450 °C": "no growth of W", "475 to 650 °C": "self-limited growth"}, "°C": [100, 150, 200, 250, 300, 350, 400], "W in a cycle": [0, 0, 0.0064, 0, 0, 0, 0.038], "W from the precursor alone, with no sink for its carbon": [0, 0, 0, 0, 0, 0, 0], "W from the precursor alone, if its residues can form solids, and its carbon graphite, with no barrier": [0, 0, 0, 0, 0, 0, 0.022], "C left in broken ligands by its first dose": [9.0, 12, 11, 10, 9.8, 9.5, 8.8], "at_400_°C_where_the_cycles_give_no_growth": {"left_on_each_nm2": {"O*": 14, "N*": 7.4}, "most_limiting_step": "2 N* → N2*, in the dose and purge of W((CH3)3CN)2(N(CH3)2)2. Its barrier on the bare face is 2.54 eV. Made ten times faster both ways, it raises the growth a few cycles later from 0.038 to 0.088, the most of 65 tried that pile up no residue. Over the last 20 of 200 more cycles the mean growth is 0.088 with that haste, and 0.038 without."}}, "RPBE": {"outcomes": {"50 to 425 °C": "no growth of W, with solid W17O47 favoured", "450 to 650 °C": "no growth of W"}, "°C": [100, 150, 200, 250, 300, 350, 400], "W in a cycle": [0, 0, 0, 0, 0, 0, 0], "W from the precursor alone, with no sink for its carbon": [0, 0, 0, 0, 0, 0, 0], "W from the precursor alone, if its residues can form solids, and its carbon graphite, with no barrier": [0, 0, 0, 0, 0, 0, 0], "C left in broken ligands by its first dose": [1.1, 0.96, 1.1, 2.8, 2.0, 1.3, 0.81], "at_400_°C_where_the_cycles_give_no_growth": {"left_on_each_nm2": {"O*": 14, "N*": 4.4}, "most_limiting_step": "The face is still slowly filling with N, of which the doses remove less than they bring."}}, "rev-vdW-DF2, if every adsorbate crowds every other": {"50 to 400 °C": "no growth of W, with solid C favoured", "425 °C": "no growth of W", "450 to 650 °C": "no growth of W, with solid W17O47 favoured"}}, "one_simulated_cycle": {"about": "Cycle 25 of rev-vdW-DF2's simulation at 475 °C, on each nm². Only the largest amounts are given.", "doses": [{"dose": "W((CH3)3CN)2(N(CH3)2)2", "gases_given_off_less_taken_up": {"H2(g)": 3.7, "CO(g)": 0.99, "N2(g)": 0.5, "W((CH3)3CN)2(N(CH3)2)2(g)": -0.25, "CO2(g)": 0.024, "CH3C(CH2)CH3(g)": 0.0056}, "left_after_its_purge": {"O*": 13, "N*": 5.9, "C2*": 0.94, "C*": 0.094}}, {"dose": "HCOOH", "gases_given_off_less_taken_up": {"HCOOH(g)": -14000000, "H2(g)": 14000000, "CO2(g)": 14000000, "CO(g)": 6.3, "H2O(g)": 1.4}, "left_after_its_purge": {"O*": 14, "N*": 5.9}}]}, "simulated_window_up_to_400_°C": {"rev-vdW-DF2": "none", "r²SCAN+rVV10": "none", "optB88-vdW": "none", "RPBE": "none", "agreement": "No functional has one.", "rev-vdW-DF2, if every adsorbate crowds every other": "none", "solids_within_a_cycle": "At 475 °C rev-vdW-DF2 favours solid WC after W((CH3)3CN)2(N(CH3)2)2, by 0.25 eV an atom; and W17O47 after HCOOH, by 0.75 eV an atom. The model keeps such atoms on top, for another dose to remove, so a real film may be less pure, or that solid."}}